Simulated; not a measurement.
{"material": "P6₃/mcm Zr₅Si₃(10-10) on Fd-3m ZrW₂(110)", "family": "joints between two conductors", "design": {"substrate": "ZrW2", "film": "Zr5Si3", "fit": 1}, "method": "One abrupt interface between two stoichiometric slabs in vacuum, at 0 K, with the film strained to the substrate. Indices are on the axes of each space group's standard setting. Each crystal was relaxed beforehand in r²SCAN+rVV10 in VASP. The learned potential PET-MAD ranked its faces and endings, and with D3 chose the arrangement, and but for magnetic metals and some other magnets set the film's thinning and inner displacements and each slab's far face, which DFT holds as they are. r²SCAN+rVV10 in our DFT code (PAW, 480 eV, dipole correction) relaxed up to 6 Å on each side of the interface, and the same atoms of each slab alone, for up to three pairs of endings. The values are those of the pair with the highest work of separation less the cost of its two cuts, which is the potential's less what the bare slabs gain in DFT.", "check_against_measurements": {"summary": "The works were compared with published values for 30 pairs. The 6 pairs of solid elements, whose values rest on estimated surface energies, were 0.27 J/m² off (root mean square), but the 24 of a metal on a carbide, nitride or boride, mostly measured as liquid drops and then raised by 28% (the median by which the solid metals' calculated surface energies exceed their liquids' measured surface tensions), were 1.3 J/m² too high on average, and their differences hardly beat predicting none (1.15 against 1.26 J/m²). The work functions of 41 faces, nearly all of elements, were 0.31 eV off, and 0.11 eV too low on average. Works between other compounds, and the distance, are unchecked. About a fifth of the library was added after this comparison: most of its magnets, ordered alloys and semimetals, every crystal of over 24 atoms, and those with Pr, Nd or a noble gas.", "properties": {"work of separation": {"bar": "missed, with an error in a change of 1.18 J/m², against a bar of 0.45 and 1.44 for predicting no change", "least_change_taken_as_resolved": "1.45 J/m²"}, "contact potential": {"bar": "missed, with an error in a change of 0.41 eV, against a bar of 0.30 and 0.82 for predicting no change", "least_change_taken_as_resolved": "0.45 eV"}}}, "warnings": ["Nothing tests how far the two crystals would react in time, or whether this interface could be grown. Other faces, endings or oxygen contents can give very different values."], "substrate": {"formula": "ZrW2", "space_group": "Fd-3m", "lattice_lengths_A": [7.607, 7.607, 7.607], "face": "(110)", "cells_in_the_ending": 1, "outer_planes_before_relaxing": "W₂, Zr₂W₂ at 1.3 Å, W₂ at 2.7 Å", "on_the_relaxed_bare_face": "each element's outermost atom lies at a depth of 0.0 Å for W and 1.2 Å for Zr", "bare_work_function_eV": 3.73}, "film": {"formula": "Zr5Si3", "space_group": "P6_3/mcm", "lattice_lengths_A": [7.985, 7.985, 5.552], "face": "(10-10)", "cells_in_the_ending": 1, "outer_planes_before_relaxing": "Zr₂, Zr₂ at 0.5 Å, Si₂ at 0.9 Å, Si₂ at 2.5 Å", "on_the_relaxed_bare_face": "each element's outermost atom lies at a depth of 0.0 Å for Zr and 0.9 Å for Si", "note": "The lattice lengths are the unstrained crystal's, and the bare levels the strained film's.", "bare_work_function_eV": 4.07}, "fit": "1 cell of Zr₅Si₃(10-10) on 1 of ZrW₂(110), with [0001] along [1-10], in 40.9 Å² and 62 atoms; the film is strained by −3.1% and −4.7% in the plane and +2.5% along its normal", "values": {"work_of_separation_J_per_m2": 5.84, "shortest_distance_across_A": 2.49, "contact_potential_eV": 0.34}, "standard_errors": {}, "definitions": {"work_of_separation_J_per_m2": "The energy to part the interface into two relaxed slabs, with the film still strained.", "shortest_distance_across_A": "The shortest distance between an atom of the substrate and one of the film.", "contact_potential_eV": "The film's work function less the substrate's, on the bare faces that join."}, "search": ["the learned potential PET-MAD, with D3's dispersion, relaxed 72 placings of 9 pairs of endings, and has a work of separation of 5.90 J/m² for this one", "ZrW₂ ends, before relaxing and in one cell of its face, in W₂, Zr₂W₂ at 1.3 Å, W₂ at 2.7 Å", "Zr₅Si₃ ends, before relaxing and in one cell of its face, in Zr₂, Zr₂ at 0.5 Å, Si₂ at 0.9 Å, Si₂ at 2.5 Å"], "other_endings": ["in the same DFT with ZrW₂ ending in Zr₂W₂, W₂ at 1.3 Å, Zr₂W₂ at 2.7 Å and Zr₅Si₃ ending in Zr₂Si₂, Zr₂ at 1.8 Å, Zr₂ at 2.3 Å, Si₂ at 2.7 Å, which ranks 0.79 J/m² behind: contact potential −0.38 eV and work of separation 5.03 J/m², with a bare work function of 4.07 eV for ZrW₂, a bare work function of 3.69 eV for Zr₅Si₃ and Si–W nearest across (its joined cell's furthest atom, of W, moved 0.09 Å)", "in the same DFT with ZrW₂ ending in W, Zr₂W₂ at 1.3 Å, W₂ at 2.7 Å (the cut goes through a plane of W₂, and leaves it partly filled, with W) and Zr₅Si₃ ending in Si₂, Zr₂ at 0.4 Å, Zr₂ at 0.9 Å, Zr₂Si₂ at 2.7 Å, which ranks 1.35 J/m² behind: contact potential +0.33 eV and work of separation 4.36 J/m², with a bare work function of 4.15 eV for ZrW₂, a bare work function of 4.48 eV for Zr₅Si₃ and Si–W nearest across (its joined cell's furthest atom, of Zr, moved 0.81 Å)"], "bonding": "shortest distance across 2.49 Å (Si–W, the film's atom first); contacts within 1.17 times their covalent radii and 0.7 Å of both atoms' shortest: Si–W 4.9 per nm² at 2.49–2.50 Å, Zr–W 34.2 per nm² at 2.97–3.14 Å, Zr–Zr 14.7 per nm² at 3.25–3.53 Å", "structure": {"cell_A": [[5.379, 0.0, 0.0], [0.0, 7.607, 0.0], [0.0, 0.0, 40.32]], "symbols": "Zr Zr W W W W Zr Zr W W W W Zr Zr W W W W Zr Zr W W W W Zr Zr W W W W Zr Zr Si Si Zr Zr Zr Zr Si Si Si Si Zr Zr Zr Zr Zr Zr Si Si Zr Zr Zr Zr Si Si Si Si Zr Zr Zr Zr", "substrate_atoms": 30, "positions_from_the_learned_potential_A": [[0.0, 1.95, 7.42], [2.69, 7.56, 7.42], [4.04, 4.75, 7.37], [1.35, 4.75, 7.37], [2.7, 2.85, 8.52], [0.0, 6.66, 8.52], [2.69, 5.68, 9.92], [0.0, 3.83, 9.92], [1.35, 0.95, 9.9], [4.04, 0.95, 9.9], [0.0, 6.66, 11.28], [2.69, 2.85, 11.28], [5.38, 1.9, 12.61], [2.69, 0.0, 12.61], [4.03, 4.75, 12.61], [1.34, 4.75, 12.61], [2.69, 2.85, 13.96], [0.0, 6.66, 13.96], [2.69, 5.71, 15.3], [5.38, 3.8, 15.3], [1.34, 0.95, 15.3], [4.03, 0.95, 15.3], [5.38, 6.66, 16.65], [2.69, 2.85, 16.65], [5.37, 1.9, 18.0], [2.69, 0.01, 18.01], [4.03, 4.76, 17.98], [1.34, 4.76, 17.98], [2.68, 2.88, 19.29], [5.37, 6.64, 19.29], [2.68, 2.88, 32.88], [5.37, 6.62, 32.88], [2.69, 0.15, 32.95], [5.37, 1.74, 32.94], [2.68, 5.73, 31.21], [5.37, 3.76, 31.21], [4.03, 0.94, 30.62], [1.34, 0.94, 30.62], [5.37, 6.21, 30.23], [2.68, 3.28, 30.23], [2.69, 7.08, 28.67], [5.38, 2.42, 28.67], [4.03, 4.75, 28.25], [1.34, 4.75, 28.25], [5.38, 7.57, 27.73], [2.68, 1.92, 27.74], [2.69, 6.73, 25.91], [5.37, 2.76, 25.91], [2.68, 3.93, 25.91], [5.37, 5.57, 25.91], [2.68, 1.92, 24.11], [5.37, 7.6, 24.13], [4.03, 4.76, 23.6], [1.34, 4.76, 23.6], [5.37, 2.42, 23.13], [2.69, 7.1, 23.13], [2.68, 3.27, 21.72], [5.37, 6.25, 21.73], [4.03, 0.95, 21.1], [1.34, 0.95, 21.1], [5.37, 3.83, 20.64], [2.68, 5.69, 20.64]], "relaxed_positions_A": [[0.0, 1.95, 7.42], [2.69, 7.56, 7.42], [4.04, 4.75, 7.37], [1.35, 4.75, 7.37], [2.7, 2.85, 8.52], [0.0, 6.66, 8.52], [2.69, 5.68, 9.92], [0.0, 3.83, 9.92], [1.35, 0.95, 9.9], [4.04, 0.95, 9.9], [0.0, 6.66, 11.28], [2.69, 2.85, 11.28], [5.38, 1.9, 12.61], [2.69, 0.0, 12.61], [4.03, 4.75, 12.61], [1.34, 4.75, 12.61], [2.69, 2.85, 13.96], [0.0, 6.66, 13.96], [2.69, 5.71, 15.3], [5.38, 3.8, 15.3], [1.34, 0.95, 15.31], [4.03, 0.95, 15.31], [5.38, 6.66, 16.64], [2.69, 2.85, 16.64], [5.38, 1.9, 18.02], [2.69, 0.0, 18.02], [4.03, 4.76, 17.99], [1.34, 4.76, 17.99], [2.69, 2.88, 19.33], [5.38, 6.63, 19.33], [2.68, 2.88, 32.96], [5.37, 6.62, 32.96], [2.69, 0.16, 33.03], [5.37, 1.74, 33.03], [2.69, 5.74, 31.29], [5.38, 3.76, 31.29], [4.03, 0.95, 30.71], [1.34, 0.95, 30.71], [5.38, 6.22, 30.31], [2.69, 3.29, 30.31], [2.69, 7.08, 28.75], [5.38, 2.42, 28.75], [4.03, 4.75, 28.34], [1.34, 4.75, 28.34], [5.38, 7.58, 27.82], [2.69, 1.93, 27.82], [2.69, 6.74, 26.0], [5.38, 2.77, 26.0], [2.69, 3.93, 26.0], [5.38, 5.57, 26.0], [2.69, 1.92, 24.22], [5.38, 7.59, 24.23], [4.03, 4.75, 23.7], [1.34, 4.75, 23.7], [5.38, 2.41, 23.2], [2.69, 7.1, 23.2], [2.69, 3.27, 21.79], [5.38, 6.24, 21.79], [4.03, 0.95, 21.13], [1.34, 0.95, 21.13], [5.38, 3.82, 20.64], [2.69, 5.69, 20.64]], "largest_force_eV_per_A": 0.03}, "run_times": ["structure search with the learned potential PET-MAD and D3 (62 atoms): 210 s on 16 vCPUs (AMD EPYC).", "r²SCAN+rVV10 relaxation of a slab in our DFT code, 9 runs (30 to 62 atoms): 21 to 147 s each on 16 vCPUs (AMD EPYC).", "r²SCAN+rVV10 single point of a slab in our DFT code, 9 runs (30 to 62 atoms): 19 to 162 s each on 16 vCPUs (AMD EPYC, Intel Xeon)."]}